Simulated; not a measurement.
{"film": "Co", "face": "Co(0001)", "precursor": "CoCp2", "co_reactants": ["O2", "NH3"], "abbreviations": {"CpH": "cyclopentadiene, C5H6", "Cp": "cyclopentadienyl, C5H5"}, "about": "A calculated cycle of thermal atomic layer deposition (ALD), in growth on one face of the film itself, so it says nothing of nucleation on another material. Its values are calculated, and use a measurement only where they say so. The precursor and the process may never have been tried, and volatility wasn't calculated. * marks an adsorbed species, (g) a gas and (s) a solid. Formulas show which atoms are joined, and no multiple bonds.", "caveat": "In rev-vdW-DF2's tests of this slab with Cl, CO and an adatom, a finer k-mesh than the energies' moved an energy of adsorption by up to 0.02 eV (1.2%), a wider cell (where the site was the same) by 0.01 eV (0.7%), and more held layers by 0.02 eV (0.9%), where the percentages are of those energies' mean size. r²SCAN+rVV10 makes the clean slab a stronger magnet than rev-vdW-DF2 does (1.80 μB an atom against 1.67), and can stand apart on it: counted from CH₄ and H₂, it puts a C atom 0.67 eV higher, against at most 0.13 on the pure metals without spin.", "series": ["Thermal ALD on Co(0001) with O2 and then NH3, in which the metal's precursor changes", "Thermal ALD on Co(0001) from CoCp2, in which the co-reactant changes", "Thermal ALD from CoCp2 and O2 and then NH3, in which the film or its face changes"], "conditions": "CoCp2 at 10 Pa for 2 s, then O2 at 100 Pa for 10 s, then NH3 at 100 Pa for 10 s, each followed by 5 s in vacuum.", "method": {"slab": "The slab was cut from the crystal at rev-vdW-DF2's lattice (a = 2.478, c = 4.003 Å), and is 6.0 Å thick, with its lowest 50% of atoms held. It's a magnet in rev-vdW-DF2, with up to 1.7 μB on an atom, and the learned potentials that proposed its structures take no spin.", "dft": "Plane-wave PAW DFT in our DFT code. Each adsorbed fragment and each step was calculated alone on a slab about 11 to 14 Å wide. Learned potentials proposed poses and paths, and rev-vdW-DF2 gave the structures and the adsorbates' harmonic vibrations. r²SCAN+rVV10, optB88-vdW and RPBE are single points on those. optB88-vdW is close kin to rev-vdW-DF2, so their agreement shows little. RPBE has no dispersion, and can leave a molecule unbound on those structures, which acts as a false barrier to its landing, so its kinetics means little for bulky precursors.", "network": "The steps were listed by rule: the loss of each ligand, the scissions of small fragments, chosen transfers of H and of ligands, and the ways to volatile products. A step outside that list may be faster. A metal complex or silane that any of our cycles doses is taken only in the pose in which it lands, even where a step makes it on the face. Some have a form that is lower by 0.2 to about 2 eV, so such a step can be far too slow. A larger ligand breaks down only by the one or two routes that a rough search with the learned potential PET-MAD found easiest, and takes H in one order. That choice matters: for one Ru precursor, adding other cycles' carbon fragments cut the growth 7 to 600 times, and the precursor's own deposition thousands of times.", "rates": "Harmonic transition-state theory, on the adsorbates' own modes less a saddle's lowest, with those under 50 cm⁻¹ raised to that, and ideal gases with their full entropy. There's no tunnelling, and equivalent paths count once. Diffusion and a molecule's landing in its adsorbed state are assumed to have no barrier. An atom joins or leaves a solid, with no barrier, as a bare adatom. On a flat face a lone one usually lies well above the solid, so the last ligand may leave more easily at a real step or island. A metal atom can also do so with one of the face's O, as at a kink, and in a further run with one halogen. Either can give etching, which may or may not be real. Where DFT's layers of a compound film's own elements, or of Al or Zn, gather into islands, atoms also pass straight between those and the solids, which can speed etching as well as growth, though a step's values are a lone adatom's. Other atoms first have to leave theirs.", "simulation": "Our own mean-field rate equations, with 15 sites a nm² and nothing fitted to measurements, ran from the clean face for up to 100 cycles. Residues can go on building up for thousands, so even a growth that isn't marked as still changing may later fall, or stop. By-products never return, one with a metal, Si or B but no C or H leaves no faster than its vapour pressure in that functional allows (where it isn't also a reactant, and the calculated solids and 100 Pa of O2 can make it up; RPBE's is often many powers of ten above the others', and can give false etching), and the face keeps its structure. In a cycle, residues stay on top and block the face, and a solid that their chemical potentials favour is only noted. The precursor was also run by itself, on the steps that all its cycles on this face share, and once more with its metal's carbides, nitrides, oxides and phosphides free to grow and one atomic layer of the film within reach. Any carbon of its own can also become graphite, with no barrier, in a third such run, and in no other. In those three its own O, and its N except on a nitride, are crowded as its other fragments are. No other solid has a surface of its own, so the model can miss the growth of an oxide that ends a real window. The cycles ended sooner only where they repeated exactly, or were very slow to integrate. Any others are marked as still changing if their deposit varied by over 5% plus 0.005 atoms a nm² in the last 30, unless they swing. A swing's mean can depend on the time steps. Bare foreign adatoms that are under 1e-20 a site name no solid, unless the face also holds islands of them, or bare carbon chains.", "crowding": "A fragment's binding weakens as in DFT's layers of it, or of one with the same two or more atoms other than H, and steeply beyond the densest, which a small cell can make too sharp for a large ligand. Any other, and NH3, is raised by the layer's spreading pressure times its van der Waals footprint, and if it's volatile by at most its binding. Any attraction in DFT's layers is left out, unless single atoms gather into islands. A gas with a calculated vapour pressure counts as volatile above 1e-4 Pa, a sharp switch that can itself start or stop the growth. Only this cycle's own layers lend their curves, so another cycle on this face may crowd the same fragment differently. A molecule that may lie on top of the layer takes almost no room, so one that evaporates slowly can pile up past a layer. A metal complex's saddle is raised as its reactants are, and any other by the mean of its two sides. There are no hydrogen bonds between unlike species, so NH3 and H2O are hindered too much. In 5678 of our rev-vdW-DF2 calculations of a fragment or a saddle in a layer of another, made after this rule was chosen, the mean rise was 0.52 eV, and 0.80 eV by this rule, whose mean error was 0.50 eV (77% of the rises' mean size). 40% of those layers were of O, CO, Cl or F, and 75% on pure metals. A full layer can jam, since a step's products need their whole size in it, which can give a false lack of growth. Growth can be very sensitive to those sizes: making one residue 7% smaller cut one cycle's a hundredfold, and giving fragments that differ only in H their own sizes, in place of one, moved some onsets by over 200 K, in several functionals alike. The model also assumes that H crowds only H, that bare metal atoms crowd only each other, that a co-reactant's own O, N, halogen, Si, B, Al or Zn species crowd only each other (but for O beside a halide or oxide precursor), and that all the rest crowd each other. In DFT's layers those groups do crowd each other. The assumption stands in for a real layer's defects and for reactions on top of it, so the groups' amounts can add up to more than a real face holds. One further run has a single group. Where a layer was calculated in two cells, and its lone fragment binds more strongly in the wider one than in the narrower, that gain is left out, as is any smaller repulsion."}, "checks_against_measurements": ["This model missed our pass mark against published processes (70% of each outcome right, and temperatures within 50 K, better than guessing their median and 75% in order). So did an earlier version, whose cases guided its changes. It ran at its own doses, on flat faces, and is fitted to no case, but wasn't built blind to any. Growth counted, self-limited or not, at any temperature that the paper tried, unless one foreign solid stayed favoured. The figures are rev-vdW-DF2's. Its new cases are too few for a pass. Of 6 processes that grew the metal, it grew it in 3, but all of those are just old cases with one more dose. In 6 that grew an oxide or a nitride, it grew no metal, but nothing else either. For 7 precursors, its temperatures of decomposition were a mean 219 K from the published ones (42% of the absolute temperature; +162 K with its sign), or 120 K (23%; +40 K) if their carbon can become graphite, against 85 K for guessing their median. Many of the published ones are only upper bounds, and one is disputed. On the old cases, which are no test of the changes, it grew the metal in 19 of the 24 that did (RPBE in 4, and rev-vdW-DF2 in 2 if every adsorbate crowds every other), and wrongly in 3 of the 11 that didn't. It was off by 78 K (16%; +58 K) in 18 lowest reported temperatures of growth, against 47 K for guessing, and by 267 K (50%; +255 K) in 8 of decomposition, or 126 K (24%; +37 K) with graphite, against 86 K. Temperatures outside 50 to 650 °C count as those ends, and without graphite 9 of the 15 precursors didn't decompose below 650 °C. Most of the processes that grew the metal burn the ligands of Ru, Rh or Ir, and none confirms the model's growth from a chloride, or of a silicide or an aluminide.", "The model also missed our pass mark on published processes for Co, Cu, Ni, Pt, W and four nitrides, with no silicide or aluminide among them. They were listed beforehand, but the model was then changed after runs on closely related cycles, and a few weren't calculated. In rev-vdW-DF2 it grew the metal in 13 of 15 that did (7 if every adsorbate crowds every other, and 4 in RPBE), though two of those were only a Cu precursor's own decomposition. The count stayed at 13 until more of nitrogen's steps were added, which made it 14, but that came after these results had been seen, so the gain is no test. It grew the metal in just 2 of 12 more that had been set aside as poorer tests. It grew a conducting nitride in 2 of 10 that did, and only from 450 °C. Of 28 that gave an oxide, another nitride or nothing, it wrongly grew the conductor in 11 (4 with that crowding), and nothing in 14. With O₂ or O₃ as the only co-reactant, all 12 processes of Co, Cu, Ni and W really gave oxides, but it gave the metal in 7. It was off by a mean 122 K (23% of the absolute temperature; +89 K with its sign) in 11 lowest reported temperatures of growth, most of all on the nitrides, against 79 K for guessing their median. In 11 temperatures of decomposition, many only bounds and none on Cu or Ni, it was off by 264 K (51%; +264 K), or 135 K (26%; +84 K) with graphite, against 66 K. Those figures count as 650 °C the 2 that didn't grow below that, and the 7 that didn't decompose (1 with graphite).", "Against the tabulated enthalpies of 26 whole reactions of 12 precursors (halides, carbonyls and RuO₄), for each molecule of precursor, the mean absolute error was 1.57 eV (47% of the mean size) in rev-vdW-DF2, 1.59 (47%) in r²SCAN+rVV10, 1.94 (57%) in optB88-vdW and 1.76 (52%) in RPBE. Every one was too far uphill in every method, so the methods' spread doesn't show this error. VASP repeated three of them in all but RPBE, and was a further 0.05 to 0.36 eV uphill (2% to 13% of the error). In rev-vdW-DF2, 93 differences between them of over 0.3 eV (5.1 on average) were 15% off, and 95% had the right sign. So rev-vdW-DF2 missed our pass mark (0.5 eV and 15%). For 3 that burn two precursors' ligands, the mean absolute error was 5.53 eV (8.9% of the mean size) in rev-vdW-DF2, 4.46 (7.1%) in r²SCAN+rVV10, 5.67 (9.1%) in optB88-vdW and 4.88 (7.8%) in RPBE. So rev-vdW-DF2 missed our pass mark (the same).", "Against 15 barriers of small molecules on Ru, Rh, Ir and NiAl, derived from measurements (three are those of functionals that match molecular beams, one of them RPBE), the mean absolute error was 0.41 eV (46% of the mean size) in rev-vdW-DF2, 0.50 (55%) in r²SCAN+rVV10, 0.35 (39%) in optB88-vdW and 0.16 (18%) in RPBE. On average rev-vdW-DF2 put the 7 from the gas 0.56 eV (77%) too low, the 5 splittings on the surface 0.29 eV (31%) too low and the 3 recombinations 0.28 eV (22%) too high. In rev-vdW-DF2, 29 differences between them of over 0.2 eV (0.87 on average) were 58% off, and 86% had the right sign. So rev-vdW-DF2 missed our pass mark (0.2 eV and 25%, with differences under 50% off and 85% right in sign). RPBE met it. Trends between faces are barely tested. No measured case had a halogen, a precursor or a large ligand, or was on Mo or a silicide.", "Against 9 binding energies of H, O and small molecules on Ru, Rh and Ir, derived from measurements, the mean absolute error was 0.33 eV (29% of the mean size) in rev-vdW-DF2, 0.49 (43%) in r²SCAN+rVV10, 0.33 (29%) in optB88-vdW and 0.29 (25%) in RPBE. In rev-vdW-DF2, all of them were too strong. RPBE's error is mostly that of NH₃ and two alkanes, which it binds too weakly or not at all. In rev-vdW-DF2, 7 differences between them of over 0.2 eV (0.61 on average) were 25% off, and 100% had the right sign. So rev-vdW-DF2 missed our pass mark (0.2 eV and 25%, with differences under 50% off and 85% right in sign). Trends between faces are barely tested. No measured case had a halogen, a precursor or a large ligand, or was on Mo or a compound."], "this_network": {"fragments": 91, "steps": {"with a saddle": 156, "with no saddle on their lowest proposed path": 2, "with an estimated top": 4}, "layers": 18}, "how_steps_are_given": "Each functional's list is the reaction energy and the barrier (electronic, in eV), and log10 of the rate constant per second at 200, 300 and 400 °C. All are for the bare face, and count from reactants that lie apart, so crowding changes them. A rate is the constant times each reactant's coverage, and a landing's is for one site at its dose's pressure. The bonds and the prefactor are rev-vdW-DF2's, and the prefactor goes with the electronic barrier at 300 °C. The lists of fastest steps rank only scissions, chosen transfers and desorption, and not additions or most other reverse steps, which may be faster.", "cycle": {"simulation": "rev-vdW-DF2's at 350 °C", "outcome": "self-limited growth", "its last cycle's balance for each Co atom, to two figures, without traces but with side reactions, which an endless supply of gas can make huge": "CoCp2(g) + 9.9 O2(g) → Co(s) + 9.1 CO2(g) + 0.89 CO(g) + 4.2 H2(g) + 0.76 H2O(g)", "route": "One closed route along that cycle's net flows, for one unit of Co. Others run beside it, so its net reaction needn't be the balance. On balance this route takes up no NH3.", "net": {"reaction": "CoCp2(g) + 10 O2(g) → Co(s) + 10 CO2(g) + 5 H2(g)", "electronic energy, and free energy at 200, 300 and 400 °C with each gas at 1 bar, in eV": {"rev-vdW-DF2": [-41.04, -43.48, -43.88, -44.29], "r²SCAN+rVV10": [-40.23, -42.67, -43.06, -43.48], "optB88-vdW": [-41.33, -43.76, -44.16, -44.58], "RPBE": [-40.58, -43.02, -43.42, -43.83]}, "agreement": "The functionals agree on the sign at 300 °C, where they differ by up to 1.10 eV, or 3% of its mean size.", "by_other_methods": {"about": "Enthalpy at 298 K, partly from measurement. The gases and the solid's free atoms are in each method, in Gaussians, with rev-vdW-DF2's vibrations. The atoms condense by their elements' measured enthalpies of sublimation (CRC Handbook, 2000), and a compound forms from its elements in rev-vdW-DF2. It has no spin–orbit coupling, whose lowering of a heavy atom would put deposition further downhill. No rate or simulation uses it. Against the tabulated enthalpies of 12 reductions of gaseous halides and oxides by H₂, the mean absolute error was 0.46 eV (20% of the mean size) in ωB97M-V, 0.55 (23%) in ωB97M(2) and 0.35 (15%) in CCSD(T). So ωB97M-V missed our pass mark (0.5 eV and 15%). On the 26 reactions by which the slabs' methods were checked, the mean absolute error was 0.72 eV (21% of the mean size) in ωB97M-V, 0.85 (25%) in ωB97M(2) and 0.32 (9.4%) in CCSD(T). On the 3 that burn ligands, the mean absolute error was 1.68 eV (2.7% of the mean size) in ωB97M-V, 1.68 (2.7%) in ωB97M(2) and 0.32 (2.1%) in CCSD(T) (on the 1 that gave a value). No scored case had Rh or Ir. The double hybrid ωB97M(2) can break down on Ni and Co complexes: it gives 4.0 eV for Ni(CO)4 → Ni + 4 CO, over twice CCSD(T)'s 1.9. No scored case had Co.", "enthalpy_at_25_°C_eV": {"ωB97M-V": -43.19, "ωB97M(2)": -41.93}}}, "doses": [{"dose": "CoCp2", "sum": "CoCp2(g) → Co(s) + 2 CCHCC* + 4 H2(g) + 2 C*", "steps": [{"step": "CoCp2(g) → CoCp2*", "rev-vdW-DF2": [-1.39, 0.0, 3.8, 3.7, 3.7], "r²SCAN+rVV10": [-1.31, 0.0, 3.8, 3.7, 3.7], "optB88-vdW": [-1.42, 0.0, 3.8, 3.7, 3.7], "RPBE": [-0.11, 0.0, -0.6, -0.5, -0.4]}, {"step": "CoCp2* → Co(cyclo[CCHCHCHCH])(Cp)* + H*", "rev-vdW-DF2": [-1.62, 0.27, 11.1, 11.3, 11.5], "r²SCAN+rVV10": [-1.8, 0.34, 10.3, 10.6, 10.9], "optB88-vdW": [-1.44, 0.4, 9.7, 10.2, 10.5], "RPBE": [-0.49, 0.69, 6.6, 7.6, 8.3], "bonds_at_the_saddle": "C–H 1.52 Å", "log10_prefactor": 13.7}, {"step": "Co(cyclo[CCHCHCHCH])(Cp)* → Co(Cp)* + cyclo[CCHCHCHCH]*", "rev-vdW-DF2": [0.67, 0.8, 4.9, 6.3, 7.4], "r²SCAN+rVV10": [0.78, 0.78, 5.6, 7.0, 7.9], "optB88-vdW": [0.64, 0.76, 5.3, 6.7, 7.6], "RPBE": [0.47, 0.68, 6.1, 7.4, 8.3], "bonds_at_the_saddle": "Co–C 2.89 Å", "log10_prefactor": 13.3}, {"step": "Co(Cp)* → Co* + (Cp)*", "rev-vdW-DF2": [0.11, 0.52, 7.3, 8.1, 8.6], "r²SCAN+rVV10": [0.1, 0.55, 7.0, 7.9, 8.5], "optB88-vdW": [0.24, 0.66, 5.8, 6.9, 7.6], "RPBE": [0.72, 1.23, -0.3, 1.8, 3.3], "bonds_at_the_saddle": "Co–C 2.63 Å", "log10_prefactor": 12.6}, {"step": "(Cp)* → CHCHCHCHCH*", "rev-vdW-DF2": [0.26, 0.79, 4.8, 6.2, 7.1], "r²SCAN+rVV10": [0.16, 0.94, 3.3, 4.9, 6.0], "optB88-vdW": [0.36, 0.86, 4.1, 5.6, 6.6], "RPBE": [0.47, 0.93, 3.3, 4.9, 6.1], "bonds_at_the_saddle": "C–C 2.02 Å", "log10_prefactor": 13.1}, {"step": "cyclo[CCHCHCHCH]* → CHCHCHCHC*", "rev-vdW-DF2": [-0.53, 0.38, 8.8, 9.4, 9.9], "r²SCAN+rVV10": [-0.41, 0.42, 8.3, 9.0, 9.5], "optB88-vdW": [-0.5, 0.46, 7.9, 8.7, 9.3], "RPBE": [-0.4, 0.49, 7.5, 8.4, 9.0], "bonds_at_the_saddle": "C–C 1.86 Å", "log10_prefactor": 12.7}, {"step": "CHCHCHCHCH* → CHCHCHCHC* + H*", "rev-vdW-DF2": [-0.18, 0.32, 10.5, 11.0, 11.4], "r²SCAN+rVV10": [0.11, 0.69, 6.6, 7.8, 8.6], "optB88-vdW": [-0.21, 0.32, 10.5, 11.0, 11.4], "RPBE": [-0.18, 0.37, 10.0, 10.6, 11.0], "bonds_at_the_saddle": "C–H 1.63 Å", "log10_prefactor": 13.9}, {"step": "CHCHCHCHC* → CCHCHCHC* + H*", "times": "2", "rev-vdW-DF2": [-0.33, 0.26, 11.5, 11.9, 12.1], "r²SCAN+rVV10": [-0.3, 0.42, 9.8, 10.4, 10.9], "optB88-vdW": [-0.4, 0.25, 11.6, 11.9, 12.2], "RPBE": [-0.6, 0.25, 11.6, 11.9, 12.1], "bonds_at_the_saddle": "C–H 1.60 Å", "log10_prefactor": 14.1}, {"step": "CCHCHCHC* → CCHCCHC* + H*", "times": "2", "rev-vdW-DF2": [0.49, 0.98, 3.8, 5.4, 6.5], "r²SCAN+rVV10": [0.73, 1.3, 0.4, 2.6, 4.1], "optB88-vdW": [0.69, 1.2, 1.5, 3.5, 4.8], "RPBE": [1.01, 1.53, -2.0, 0.6, 2.4], "bonds_at_the_saddle": "C–H 1.63 Å", "log10_prefactor": 14.0}, {"step": "CCHCCHC* → CCHC* + CHC*", "times": "2", "rev-vdW-DF2": [0.32, 1.21, 1.0, 3.2, 4.7], "r²SCAN+rVV10": [0.24, 1.17, 1.5, 3.6, 5.1], "optB88-vdW": [0.35, 1.25, 0.6, 2.9, 4.5], "RPBE": [0.33, 1.27, 0.4, 2.7, 4.3], "bonds_at_the_saddle": "C–C 2.08 Å", "log10_prefactor": 13.8}, {"step": "CCHC* → CHC* + C*", "times": "2", "rev-vdW-DF2": [0.11, 1.08, 2.3, 4.3, 5.6], "r²SCAN+rVV10": [0.18, 1.13, 1.8, 3.8, 5.3], "optB88-vdW": [0.13, 1.1, 2.1, 4.1, 5.5], "RPBE": [0.26, 1.2, 1.0, 3.2, 4.7], "bonds_at_the_saddle": "C–C 2.02 Å", "log10_prefactor": 13.7}, {"step": "CHC* → C2* + H*", "times": "2", "rev-vdW-DF2": [0.48, 1.22, 1.7, 3.8, 5.3], "r²SCAN+rVV10": [0.34, 1.28, 1.1, 3.3, 4.9], "optB88-vdW": [0.49, 1.25, 1.4, 3.5, 5.1], "RPBE": [0.53, 1.31, 0.8, 3.1, 4.7], "bonds_at_the_saddle": "C–H 1.69 Å", "log10_prefactor": 14.6}, {"step": "CHC* + C2* → CCHCC*", "times": "2", "rev-vdW-DF2": [-0.23, 0.95, 2.9, 4.7, 5.9], "r²SCAN+rVV10": [-0.07, 1.1, 1.3, 3.3, 4.8], "optB88-vdW": [-0.24, 0.97, 2.7, 4.5, 5.8], "RPBE": [-0.28, 0.98, 2.6, 4.4, 5.7], "bonds_at_the_saddle": "C–C 1.99 Å", "log10_prefactor": 13.0}, {"step": "2 H* → H2*, with no saddle by assumption", "times": "4", "note": "Many starts of H2* fell apart as they relaxed on the learned potential PET-MAD, so the simulation lets it split and rejoin with no saddle, beside any path that has one. DFT didn't test that.", "reaction_energy_eV": {"rev-vdW-DF2": 0.81, "r²SCAN+rVV10": 0.94, "optB88-vdW": 0.78, "RPBE": 0.78}}, {"step": "H2* → H2(g)", "times": "4", "rev-vdW-DF2": [0.29, 0.29, 11.6, 12.0, 12.3], "r²SCAN+rVV10": [0.34, 0.34, 11.0, 11.6, 11.9], "optB88-vdW": [0.22, 0.22, 12.4, 12.7, 12.9], "RPBE": [0.02, 0.02, 13.0, 13.1, 13.1], "log10_prefactor": 14.6}, {"step": "Co* → Co(s)", "reaction_energy_eV": {"rev-vdW-DF2": -1.03, "r²SCAN+rVV10": -0.95, "optB88-vdW": -0.98, "RPBE": -0.94}}]}, {"dose": "O2", "sum": "2 CCHCC* + 10 O2(g) + 2 C* → 10 CO2(g) + H2(g)", "steps": [{"step": "CCHCC* → CHC* + C2*", "times": "2", "rev-vdW-DF2": [0.23, 1.18, 1.1, 3.3, 4.8], "r²SCAN+rVV10": [0.07, 1.17, 1.2, 3.4, 4.9], "optB88-vdW": [0.24, 1.2, 0.9, 3.1, 4.6], "RPBE": [0.28, 1.25, 0.4, 2.7, 4.3], "bonds_at_the_saddle": "C–C 1.99 Å", "log10_prefactor": 13.7}, {"step": "O2(g) → O2*", "times": "10", "rev-vdW-DF2": [-0.83, 0.0, 5.2, 5.1, 5.1], "r²SCAN+rVV10": [-0.85, 0.0, 5.2, 5.1, 5.1], "optB88-vdW": [-0.87, 0.0, 5.2, 5.1, 5.1], "RPBE": [-0.15, 0.0, 3.5, 3.3, 3.3]}, {"step": "O2* → 2 O*, with no saddle by assumption", "times": "10", "note": "Many starts of O2* fell apart as they relaxed on the learned potential PET-MAD, so the simulation lets it split and rejoin with no saddle, beside any path that has one. DFT didn't test that.", "reaction_energy_eV": {"rev-vdW-DF2": -4.69, "r²SCAN+rVV10": -4.82, "optB88-vdW": -4.71, "RPBE": -4.36}}, {"step": "CHC* + O* → CHCO*", "times": "2", "rev-vdW-DF2": [0.42, 1.87, -6.5, -3.1, -0.6], "r²SCAN+rVV10": [0.45, 2.01, -8.1, -4.3, -1.7], "optB88-vdW": [0.45, 1.89, -6.7, -3.3, -0.8], "RPBE": [0.21, 1.84, -6.2, -2.8, -0.4], "bonds_at_the_saddle": "C–O 1.80 Å", "log10_prefactor": 13.4}, {"step": "CHCO* → CO* + CH*", "times": "2", "rev-vdW-DF2": [-0.47, 0.44, 8.9, 9.7, 10.2], "r²SCAN+rVV10": [-0.01, 0.66, 6.5, 7.7, 8.5], "optB88-vdW": [-0.53, 0.42, 9.1, 9.8, 10.3], "RPBE": [-0.51, 0.37, 9.6, 10.3, 10.7], "bonds_at_the_saddle": "C–C 1.76 Å", "log10_prefactor": 13.5}, {"step": "C2* + O* → CCO*", "times": "2", "rev-vdW-DF2": [-0.07, 1.82, -6.0, -2.6, -0.3], "r²SCAN+rVV10": [0.1, 2.09, -8.9, -5.0, -2.3], "optB88-vdW": [-0.12, 1.86, -6.3, -2.9, -0.5], "RPBE": [-0.59, 1.84, -6.2, -2.8, -0.4], "bonds_at_the_saddle": "C–O 1.77 Å", "log10_prefactor": 13.4}, {"step": "CCO* → CO* + C*", "times": "2", "rev-vdW-DF2": [-0.18, 0.66, 6.0, 7.2, 8.0], "r²SCAN+rVV10": [0.4, 1.04, 1.9, 3.8, 5.1], "optB88-vdW": [-0.12, 0.72, 5.4, 6.6, 7.5], "RPBE": [0.2, 0.88, 3.6, 5.2, 6.3], "bonds_at_the_saddle": "C–C 1.79 Å", "log10_prefactor": 12.9}, {"step": "CH* + O* → HCO*", "times": "2", "rev-vdW-DF2": [0.82, 1.47, -2.3, 0.4, 2.4], "r²SCAN+rVV10": [0.61, 1.36, -1.2, 1.3, 3.1], "optB88-vdW": [0.83, 1.5, -2.7, 0.1, 2.1], "RPBE": [0.67, 1.46, -2.2, 0.5, 2.4], "bonds_at_the_saddle": "C–O 1.78 Å", "log10_prefactor": 13.3}, {"step": "HCO* → CO* + H*", "times": "2", "rev-vdW-DF2": [-1.08, 0.18, 11.8, 12.1, 12.3], "r²SCAN+rVV10": [-1.0, 0.28, 10.7, 11.2, 11.5], "optB88-vdW": [-1.05, 0.18, 11.8, 12.0, 12.3], "RPBE": [-1.19, 0.15, 12.1, 12.3, 12.5], "bonds_at_the_saddle": "C–H 1.12 Å", "log10_prefactor": 13.6}, {"step": "C* + O* → CO*", "times": "4", "rev-vdW-DF2": [-0.54, 1.74, -5.0, -1.8, 0.5], "r²SCAN+rVV10": [-0.79, 1.6, -3.5, -0.6, 1.5], "optB88-vdW": [-0.55, 1.76, -5.2, -1.9, 0.4], "RPBE": [-0.97, 1.66, -4.1, -1.0, 1.1], "bonds_at_the_saddle": "C–O 1.80 Å", "log10_prefactor": 13.5}, {"step": "CO* + O* → CO2*", "times": "10", "rev-vdW-DF2": [1.2, 1.43, -2.2, 0.5, 2.4], "r²SCAN+rVV10": [1.07, 1.16, 0.7, 2.8, 4.4], "optB88-vdW": [1.15, 1.41, -2.0, 0.6, 2.5], "RPBE": [0.49, 1.3, -0.8, 1.6, 3.3], "bonds_at_the_saddle": "O–C 1.59 Å", "log10_prefactor": 13.0}, {"step": "CO2* → CO2(g)", "times": "10", "rev-vdW-DF2": [0.16, 0.16, 12.5, 12.6, 12.7], "r²SCAN+rVV10": [0.23, 0.23, 11.7, 12.0, 12.1], "optB88-vdW": [0.21, 0.21, 11.9, 12.1, 12.3], "RPBE": [-0.07, 0.0, 13.0, 13.1, 13.1], "log10_prefactor": 14.0}, {"step": "2 H* → H2*, with no saddle by assumption", "values": "as above"}, {"step": "H2* → H2(g)", "values": "as above"}]}]}, "competing_reactions": {"fastest_steps_of_each_reactant_and_ligand": {"CoCp2*": [{"step": "CoCp2* → Co(cyclo[CCHCHCHCH])(Cp)* + H*", "values": "as above"}, {"step": "CoCp2* + O* → Co(cyclo[CCHCHCHCH])(Cp)* + OH*", "rev-vdW-DF2": [-1.31, 0.79, 5.3, 6.5, 7.4], "r²SCAN+rVV10": [-1.68, 0.53, 8.2, 8.9, 9.4], "optB88-vdW": [-1.15, 0.9, 4.1, 5.6, 6.6], "RPBE": [-0.24, 1.11, 1.9, 3.7, 5.0], "bonds_at_the_saddle": "C–H 1.43 Å, H–O 1.30 Å", "log10_prefactor": 13.5}, {"step": "CoCp2* → CoCp2(g)", "rev-vdW-DF2": [1.39, 1.39, 3.7, 6.0, 7.7], "r²SCAN+rVV10": [1.31, 1.31, 4.5, 6.7, 8.3], "optB88-vdW": [1.42, 1.42, 3.4, 5.8, 7.4], "RPBE": [0.11, 0.11, 13.0, 13.1, 13.1], "log10_prefactor": 18.3}], "O2*": [{"step": "O2* → 2 O*", "note": "Its lowest proposed path had no saddle. Any further barrier is the height of a pose on that path over the lowest one.", "rev-vdW-DF2": [-4.69, 0.0, 13.0, 13.1, 13.1], "r²SCAN+rVV10": [-4.82, 0.0, 13.0, 13.1, 13.1], "optB88-vdW": [-4.71, 0.0, 13.0, 13.1, 13.1], "RPBE": [-4.36, 0.0, 13.0, 13.1, 13.1], "log10_prefactor": 13.1}, {"step": "O2* → O2(g)", "rev-vdW-DF2": [0.83, 0.83, 7.4, 8.8, 9.8], "r²SCAN+rVV10": [0.85, 0.85, 7.2, 8.7, 9.7], "optB88-vdW": [0.87, 0.87, 7.0, 8.5, 9.5], "RPBE": [0.15, 0.15, 13.0, 13.1, 13.1], "log10_prefactor": 16.1}], "NH3*": [{"step": "NH3* → NH3(g)", "rev-vdW-DF2": [0.91, 0.91, 6.7, 8.2, 9.2], "r²SCAN+rVV10": [0.98, 0.98, 6.0, 7.6, 8.7], "optB88-vdW": [0.9, 0.9, 6.8, 8.2, 9.2], "RPBE": [0.41, 0.41, 12.1, 12.6, 12.9], "log10_prefactor": 16.2}, {"step": "NH3* + O* → NH2* + OH*", "rev-vdW-DF2": [0.24, 0.91, 4.0, 5.5, 6.6], "r²SCAN+rVV10": [-0.07, 0.7, 6.2, 7.4, 8.2], "optB88-vdW": [0.25, 0.9, 4.1, 5.6, 6.7], "RPBE": [0.37, 0.96, 3.4, 5.1, 6.2], "bonds_at_the_saddle": "N–H 2.04 Å, H–O 1.00 Å", "log10_prefactor": 13.5}, {"step": "NH3* + N* → NH2* + NH*", "rev-vdW-DF2": [-0.14, 1.05, 2.8, 4.5, 5.6], "r²SCAN+rVV10": [-0.57, 0.86, 4.8, 6.1, 7.0], "optB88-vdW": [-0.14, 1.05, 2.8, 4.5, 5.6], "RPBE": [-0.08, 1.07, 2.6, 4.3, 5.5], "bonds_at_the_saddle": "N–H 1.17 Å, N–H 1.54 Å", "log10_prefactor": 13.7}, {"step": "NH3* → NH2* + H*", "rev-vdW-DF2": [-0.07, 1.14, 2.2, 4.0, 5.3], "r²SCAN+rVV10": [-0.19, 1.14, 2.2, 4.0, 5.3], "optB88-vdW": [-0.04, 1.2, 1.5, 3.5, 4.8], "RPBE": [0.12, 1.34, 0.1, 2.3, 3.8], "bonds_at_the_saddle": "N–H 1.46 Å", "log10_prefactor": 14.0}], "(Cp)*": [{"step": "(Cp)* → CHCHCHCHCH*", "values": "as above"}, {"step": "(Cp)* → cyclo[CCHCHCHCH]* + H*", "rev-vdW-DF2": [0.62, 1.12, 3.0, 4.9, 6.2], "r²SCAN+rVV10": [0.69, 1.36, 0.4, 2.7, 4.4], "optB88-vdW": [0.66, 1.16, 2.5, 4.5, 5.8], "RPBE": [0.69, 1.21, 2.0, 4.0, 5.5], "bonds_at_the_saddle": "C–H 1.81 Å", "log10_prefactor": 14.7}, {"step": "(Cp)* + O* → cyclo[CCHCHCHCH]* + OH*", "rev-vdW-DF2": [0.93, 1.4, -0.5, 1.8, 3.5], "r²SCAN+rVV10": [0.81, 1.21, 1.5, 3.5, 5.0], "optB88-vdW": [0.95, 1.45, -1.1, 1.4, 3.2], "RPBE": [0.93, 1.43, -0.8, 1.6, 3.3], "bonds_at_the_saddle": "C–H 1.54 Å, H–O 1.16 Å", "log10_prefactor": 14.2}]}, "the_precursor_alone": {"about": "One dose and purge of the precursor on the clean face at 400 °C, in rev-vdW-DF2's simulation.", "gases_given_off_less_taken_up_per_nm2": {"H2(g)": 6.7, "CoCp2(g)": -1.6, "C2H2(g)": 0.017}, "left_on_each_nm2": {"C*": 4.5, "CCHCC*": 3.0}, "one_of_its_routes": "CoCp2(g) → Co(s) + 2 CCHCC* + 4 H2(g) + 2 C*", "steps": [{"step": "CoCp2(g) → CoCp2*", "values": "as above"}, {"step": "CoCp2* → Co(cyclo[CCHCHCHCH])(Cp)* + H*", "values": "as above"}, {"step": "Co(cyclo[CCHCHCHCH])(Cp)* → Co(Cp)* + cyclo[CCHCHCHCH]*", "values": "as above"}, {"step": "Co(Cp)* → Co* + (Cp)*", "values": "as above"}, {"step": "(Cp)* → CHCHCHCHCH*", "values": "as above"}, {"step": "cyclo[CCHCHCHCH]* → CHCHCHCHC*", "values": "as above"}, {"step": "CHCHCHCHCH* → CHCHCHCHC* + H*", "values": "as above"}, {"step": "CHCHCHCHC* → CCHCHCHC* + H*", "times": "2", "values": "as above"}, {"step": "CCHCHCHC* → CCHCCHC* + H*", "times": "2", "values": "as above"}, {"step": "CCHCCHC* → CCHC* + CHC*", "times": "2", "values": "as above"}, {"step": "CCHC* → CHC* + C*", "times": "2", "values": "as above"}, {"step": "CHC* → C2* + H*", "times": "2", "values": "as above"}, {"step": "CHC* + C2* → CCHCC*", "times": "2", "values": "as above"}, {"step": "2 H* → H2*, with no saddle by assumption", "times": "4", "values": "as above"}, {"step": "H2* → H2(g)", "times": "4", "values": "as above"}, {"step": "Co* → Co(s)", "values": "as above"}]}, "by_thermodynamics": {"about": "Each reactant's most favourable overall reaction by itself or with the film, whatever its rate, among the calculated solids and this network's gases, by rev-vdW-DF2's free energy at 300 °C.", "CoCp2": {"reaction": "CoCp2(g) → Co(s) + 15/2 C(s) + 5/2 CH4(g)", "electronic energy, and free energy at 200, 300 and 400 °C with each gas at 1 bar, in eV": {"rev-vdW-DF2": [-4.98, -5.65, -5.78, -5.89], "r²SCAN+rVV10": [-5.1, -5.76, -5.89, -6.0], "optB88-vdW": [-5.12, -5.78, -5.91, -6.03], "RPBE": [-3.95, -4.61, -4.74, -4.86]}, "agreement": "The functionals agree on the sign at 300 °C, where they differ by up to 1.17 eV, or 21% of its mean size."}, "O2": {"reaction": "3/2 Co(s) + O2(g) → 1/2 Co3O4(s)", "electronic energy, and free energy at 200, 300 and 400 °C with each gas at 1 bar, in eV": {"rev-vdW-DF2": [-4.09, -3.09, -2.89, -2.7], "r²SCAN+rVV10": [-5.02, -4.02, -3.82, -3.63], "optB88-vdW": [-4.46, -3.46, -3.26, -3.07], "RPBE": [-3.03, -2.03, -1.83, -1.63]}, "agreement": "The functionals agree on the sign at 300 °C, where they differ by up to 1.99 eV, or 67% of its mean size."}, "NH3": {"reaction": "NH3(g) → 3/2 H2(g) + 1/2 N2(g)", "electronic energy, and free energy at 200, 300 and 400 °C with each gas at 1 bar, in eV": {"rev-vdW-DF2": [0.84, -0.01, -0.12, -0.24], "r²SCAN+rVV10": [0.99, 0.14, 0.03, -0.09], "optB88-vdW": [0.77, -0.08, -0.19, -0.31], "RPBE": [0.8, -0.05, -0.16, -0.28]}, "agreement": "The functionals disagree on the sign at 300 °C, where they differ by up to 0.22 eV, or 176% of its mean size."}}, "decomposition_in_the_gas": {"method": "Single points in Gaussian bases in our DFT code, on PBE0-D3(BJ) structures, for the single steps that a search with the learned potential OrbMol-v2 found likeliest. Saddles have transition-state theory's rates, and bonds that break without one a ceiling, from rejoining at every collision. The rates are for 10 Pa of the vapour in 100 Pa of N2, and are forward ones alone, so less is lost where the products rejoin. Surfaces, chains and routes of several steps aren't counted, and can be far faster. Against 5 measured rates of silanes' and aluminium alkyls' eliminations at high pressure, the rates were off by a mean factor of 18.1 in ωB97M-V, 19.8 in PBE0-D3(BJ) and 86.0 in r²SCAN-D4. As free-energy barriers, in ωB97M-V, 8 differences between them of over 0.2 eV (0.68 on average) were 29% off, and 100% had the right sign. So ωB97M-V missed our pass mark (tenfold, with differences under 50% off and 85% right in sign). No transition metal's rate was checked, nor the slowing at low pressure. These rates aren't in the simulation.", "CoCp2": {"fastest_at_400_°C": "CoCp2 → CoCp + Cp", "doubts": ["Some of these results are doubtful; see the notes after them."], "log10 of a ceiling on the calculated channels' forward rate per second at 200, 300 and 400 °C": {"ωB97M-V": [-18.3, -11.6, -6.9], "PBE0-D3(BJ)": [-18.1, -11.4, -6.7], "r²SCAN-D4": [-22.8, -15.3, -10.0], "ωB97M(2)": [-30.3, -21.5, -15.3], "CCSD(T)": [-26.1, -18.1, -12.4]}, "notes_on_the_results": {"doubts": ["ωB97M-V's energy of CoCp2 → CoCp + Cp is 71 kJ/mol below CCSD(T)'s 435 (both electronic), so the main value is unsure.", "The energy of CoCp2 → CoCp + Cp by ωB97M(2) lies 68 kJ/mol outside the other functionals' 361 to 404 (all electronic). Either side may be wrong."]}}, "O2": {"fastest_at_400_°C": "O2 → 2 O", "log10 of a ceiling on the calculated channels' forward rate per second at 200, 300 and 400 °C": {"ωB97M-V": [-48.3, -38.7, -32.0], "PBE0-D3(BJ)": [-49.1, -39.4, -32.5], "r²SCAN-D4": [-51.4, -41.2, -34.1], "ωB97M(2)": [-47.9, -38.4, -31.7], "CCSD(T)": [-45.8, -36.6, -30.2]}}, "NH3": {"fastest_at_400_°C": "NH3 → NH2 + H", "log10 of a ceiling on the calculated channels' forward rate per second at 200, 300 and 400 °C": {"ωB97M-V": [-38.2, -29.6, -23.6], "PBE0-D3(BJ)": [-36.8, -28.6, -22.7], "r²SCAN-D4": [-36.3, -28.1, -22.3], "ωB97M(2)": [-38.4, -29.8, -23.8], "CCSD(T)": [-37.9, -29.4, -23.5]}}}}, "simulated_growth": {"about": "Simulated every 25 °C. Growth is the metal's atoms a nm² in the last cycle, and counts from 0.15. It's unlimited, as in chemical vapour deposition, if it's over 30 or if a dose of the precursor by itself still deposits over a quarter as much after 200 to 1,900 s of it, on the shared steps, which lack any traps or routes that this cycle's add. That deposit may then still be changing, by tenfold or more. What one reactant deposits otherwise is named at about that share, and etching is a net loss of the metal. Such rates assume an endless supply of gas. Self-limited growth needn't be saturated, since the cycle may clear the residues that stop a reactant by itself. A window is where growth is self-limited, the metal's share of the deposit is within 9 at.% of the film's, the precursor doesn't go on depositing with its residues, and no foreign solid is named. One is named only if it's favoured at the end of every dose (in unlimited growth, of the precursor's), among the elements and the incomplete set of compounds, nearly all binary, that were calculated. The face also has to hold over one atom a nm² of each of its foreign elements, even if only in whole ligands, so a solid may be favoured within a window too. Of several, the one that gains most for each of its atoms is named, though another may be more stable. Where the cycles swing, and no solid passes that test in all of them, one that passes it in over half of them is named. All four functionals put every checked deposition from a halide, a carbonyl or RuO4 too far uphill, by about half of its enthalpy's mean size, so a lack of growth, or etching, may be false even where they agree.", "doubt": "With no Hubbard U, rev-vdW-DF2 forms CoO from its elements with a static energy of -1.58 eV, 32% less in size than r²SCAN+rVV10's -2.33, so it may miss an oxide. The precursor's carbon has no sink in the model's main runs, so any that stays shuts the face, and limits the growth by assumption. A lack of deposition by the precursor alone, or a window's upper end, is therefore no sign that it's stable. In the other limit, if its carbon can also become graphite with no barrier, which may be too easy, the precursor alone first goes on depositing at 200 °C in rev-vdW-DF2. Only bare C atoms and chains become graphite, so any other fragments can jam the face, and delay that by over 100 K. CoO leaves as fast as its vapour pressure in the model allows at 650 °C in RPBE. That rate is an upper bound, and the pressure can be several powers of ten off, so any etching, onset or end of growth there is unsure. ", "rev-vdW-DF2": {"outcomes": {"50 to 200 °C": "no growth of Co, with solid Co3O4 favoured", "225 to 250 °C": "self-limited growth, with solid Co3O4 favoured", "275 to 650 °C": "self-limited growth"}, "°C": [100, 150, 200, 250, 300, 350, 400], "Co in a cycle": [0, 0, 0, 1.7, 1.9, 2.1, 2.1], "Co from the precursor alone, with no sink for its carbon": [0.0098, 0, 0, 0, 0, 0, 0], "Co from the precursor alone, if its residues can form solids, and its carbon graphite, with no barrier": [0.0098, 0, 0.82, 2.5, 12, 330, 4500], "earlier_cycles_that_did_grow_where_the_last_doesn't,_if_ten_or_more": {"175 °C": 13}, "C left in broken ligands by its first dose": [10, 15, 16, 16, 16, 16, 16], "at_200_°C_where_the_cycles_give_no_growth": {"left_on_each_nm2": {"O*": 16, "CoO(Cp)*": 3.2}}}, "r²SCAN+rVV10": {"outcomes": {"50 to 175 °C": "no growth of Co, with solid Co3O4 favoured", "200 °C": "self-limited growth, with solid C favoured", "225 °C": "no growth of Co, with solid Co3O4 favoured", "250 to 350 °C": "self-limited growth, with solid Co3O4 favoured", "375 to 650 °C": "self-limited growth"}, "°C": [100, 150, 200, 250, 300, 350, 400], "Co in a cycle": [0, 0, 1.1, 1.9, 2.0, 1.9, 1.9], "Co from the precursor alone, with no sink for its carbon": [0, 0.0078, 0, 0, 0, 0, 0], "Co from the precursor alone, if its residues can form solids, and its carbon graphite, with no barrier": [0, 0.0078, 0, 0.51, 3.3, 38, 400], "where_the_layer_swings_from_cycle_to_cycle_so_that_the_last_ones'_mean_is_given": "200 °C", "C left in broken ligands by its first dose": [9.5, 11, 16, 16, 16, 17, 17], "at_175_°C_where_the_cycles_give_no_growth": {"left_on_each_nm2": {"O*": 19, "CoO(Cp)*": 3.2}}}, "optB88-vdW": {"outcomes": {"50 to 200 °C": "no growth of Co, with solid Co3O4 favoured", "225 to 300 °C": "self-limited growth, with solid Co3O4 favoured", "325 to 650 °C": "self-limited growth"}, "°C": [100, 150, 200, 250, 300, 350, 400], "Co in a cycle": [0, 0, 0, 0.88, 1.9, 2.2, 2.2], "Co from the precursor alone, with no sink for its carbon": [0, 0, 0, 0, 0, 0, 0], "Co from the precursor alone, if its residues can form solids, and its carbon graphite, with no barrier": [0, 0, 0, 1.4, 4.7, 63, 670], "C left in broken ligands by its first dose": [11, 16, 16, 16, 16, 16, 16], "at_200_°C_where_the_cycles_give_no_growth": {"left_on_each_nm2": {"O*": 16, "CoO(Cp)*": 3.2}}}, "RPBE": {"outcomes": {"50 to 500 °C": "no growth of Co, with solid Co3O4 favoured", "525 to 650 °C": "no growth of Co"}, "°C": [100, 150, 200, 250, 300, 350, 400], "Co in a cycle": [0, 0, 0, 0, 0, 0, 0], "Co from the precursor alone, with no sink for its carbon": [0, 0, 0, 0, 0, 0, 0], "Co from the precursor alone, if its residues can form solids, and its carbon graphite, with no barrier": [0, 0, 0, 0, 0, 0, 0], "C left in broken ligands by its first dose": [0, 0, 0, 0, 0, 0, 0], "at_400_°C_where_the_cycles_give_no_growth": {"left_on_each_nm2": {"O*": 9.6}, "most_limiting_step": "None was confirmed. Making Co(Cp)* → Co* + (Cp)* ten times faster both ways raises the growth a few cycles later from 7.7e-05 to 0.00045, the most of 39 tried that pile up no residue, but that gain fades. Over the last 20 of 200 more cycles the mean growth is 0.00017 with that haste, and 0.00014 without. No other step was followed so long."}}, "rev-vdW-DF2, if every adsorbate crowds every other": {"50 to 75 °C": "no growth of Co, with solid Co3O4 favoured", "100 to 275 °C": "no growth of Co, with solid C favoured", "300 °C": "no growth of Co, with solid Co3O4 favoured", "325 °C": "self-limited growth, with solid C favoured", "350 to 375 °C": "self-limited growth", "400 to 525 °C": "no growth of Co, with solid Co3O4 favoured", "550 to 650 °C": "self-limited growth"}}, "one_simulated_cycle": {"about": "Cycle 3 of rev-vdW-DF2's simulation at 350 °C, on each nm². Only the largest amounts are given.", "doses": [{"dose": "CoCp2", "gases_given_off_less_taken_up": {"H2(g)": 8.1, "CO2(g)": 3.1, "CoCp2(g)": -2.1, "CO(g)": 1.9, "H2O(g)": 1.1}, "left_after_its_purge": {"O*": 4.7, "C*": 4.1, "CCHCC*": 3.0}}, {"dose": "O2", "gases_given_off_less_taken_up": {"O2(g)": -21, "CO2(g)": 16, "H2(g)": 0.99, "H2O(g)": 0.54}, "left_after_its_purge": {"O*": 14}}, {"dose": "NH3", "gases_given_off_less_taken_up": {"O2(g)": 0.073}, "left_after_its_purge": {"O*": 14}}]}, "simulated_window_up_to_400_°C": {"rev-vdW-DF2": "275 to 400 °C", "r²SCAN+rVV10": "375 to 400 °C", "optB88-vdW": "325 to 400 °C", "RPBE": "none", "agreement": "The functionals disagree on whether there is one.", "rev-vdW-DF2, if every adsorbate crowds every other": "350 to 375 °C", "what the precursor's own deposition leaves of each window if its carbon can also become graphite with no barrier": {"rev-vdW-DF2": "none", "r²SCAN+rVV10": "none", "optB88-vdW": "none"}, "caveat": "Within rev-vdW-DF2's window, a long dose of the precursor by itself favours solid C. It might go on decomposing on that solid, which the model can't show, so a real window may end far lower.", "solids_within_a_cycle": "At 350 °C rev-vdW-DF2 favours solid C after CoCp2, by 0.90 eV an atom; and Co3O4 after O2, by 0.69 eV an atom; and Co3O4 after NH3, by 0.47 eV an atom. The model keeps such atoms on top, for another dose to remove, so a real film may be less pure, or that solid.", "self-limited growth, without the window's other conditions": {"rev-vdW-DF2": "225 to 400 °C", "r²SCAN+rVV10": "200 and 250 to 400 °C", "optB88-vdW": "225 to 400 °C", "RPBE": "none"}}}